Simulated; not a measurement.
{"formula": "Mg4PdSb", "space_group": "C2/c", "property": "electric field gradients and quadrupole couplings", "method": {"name": "r²SCAN", "program": "our DFT code", "known_error": "In our tests on 74 crystals, 83 quadrupole couplings of various elements lay typically 10% from the measured ones, and within 25% four times in five, though small ones can be far off."}, "notes": ["The gradients are for atoms at rest. Vzz is the tensor's principal value of largest size. A coupling is the size of eQVzz/h, for the isotope's tabulated quadrupole moment Q (Stone, IAEA, INDC(NDS)-0833, 2021). A site's number counts its element's sites in the structure's order.", "Spin–orbit coupling is left out, which can move the gradients at and beside Sb. In our tests it moved some heavy elements' by next to nothing, and Bi's in Bi₂Se₃ by over half.", "The gradient at Pd is what is left of large parts that cancel. In our repeats of gradients over 0.3 × 10²¹ V/m² that passed our other checks, our DFT code's and VASP's sizes differed by over a quarter at 3 of 36 sites of Pd and 12 of 55 of Pt."], "caution": "Some of these results are doubtful; see the notes after them.", "values": {"sites": {"Mg1": {"Vzz_1e21_V_per_m2": -1.26, "asymmetry": 0.87, "isotope": "25Mg", "quadrupole_coupling_size_MHz": 6.06, "highest_NQR_line_MHz": 1.64}, "Mg2": {"Vzz_1e21_V_per_m2": -1.48, "asymmetry": 0.92, "isotope": "25Mg", "quadrupole_coupling_size_MHz": 7.12, "highest_NQR_line_MHz": 1.91}, "Pd": {"Vzz_1e21_V_per_m2": -11.3, "asymmetry": 0.23, "isotope": "105Pd", "quadrupole_coupling_size_MHz": 180, "highest_NQR_line_MHz": 53.5}, "Sb": {"Vzz_1e21_V_per_m2": 8.31, "asymmetry": 0.74, "Vzz_axis": "at 56° to its shortest bond (to Mg)", "isotope": "121Sb", "quadrupole_coupling_size_MHz": 109, "highest_NQR_line_MHz": 30.2}}}, "structure": {"cell": {"a": 7.843, "b": 12.603, "c": 5.608, "beta": 104.18}, "sites": [["Mg", "8f", 0.1062, 0.1667, 0.0388], ["Mg", "8f", 0.2164, 0.4306, 0.3992], ["Pd", "4e", 0, 0.0015, 0.25], ["Sb", "4e", 0, 0.6391, 0.25]], "relaxed_in": "r²SCAN", "starting_structure": "a calculated one from the Alexandria database"}, "ground_state": {"method": "r²SCAN", "program": "our DFT code", "energy_above_hull_meV_per_atom": 95, "magnetic_order": "none"}, "notes_on_the_results": {"notes": ["By Löwdin's projections, Sb's p orbital along the axis of Vzz holds 1.56 electrons, and the two across it 1.61 each on average. These counts move charge from anions to cations, so they compare only between sites with like neighbours, and to about 0.03 electron. In our tests an imbalance of under 0.2 electron followed the gradient poorly.", "At Mg1, Mg2 and Pd, a coarser mesh of k-points may change the gradient by up to a quarter, or by 0.04 × 10²¹ V/m² where it is small.", "Where the asymmetry is near 1, Vzz's sign and axis say little."]}, "run_times": {"this_property": ["Our DFT code, r²SCAN single point with electric field gradients, 2 runs (12 atoms): 12 s (336 k-points) and 21 s (768 k-points) on 16 vCPUs (AMD EPYC).", "Our DFT code, r²SCAN single point (12 atoms, 336 k-points): 16 s on 16 vCPUs (AMD EPYC).", "Together these used 13 vCPU-minutes."]}}